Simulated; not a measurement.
{"series": "Exchange of X in RhX3 with H2, in the gas", "what_changes": "the ligand X", "about": "These values are gathered from the members' own records, and the series may have further members that aren't given here. A pair of members is compared in the methods that have both. The methods disagree on it if two put it in opposite orders, each by more than any stated margin, and it's otherwise too close to tell if one is within that margin. Signs are counted likewise. A percentage is null where the mean size is within the margin. Agreement between methods doesn't show that they're right.", "quantities": [{"quantity": "the reaction's enthalpy at 298 K, in kJ/mol", "methods_and_checks": ["Single points, in Gaussian bases, on PBE0-D3(BJ) structures, with shared vibrational and spin–orbit terms. CCSD(T) is in a triple-zeta basis, with MP2's correction to quadruple zeta. A member may never have been made. The check that follows covers only the members that are marked as within it. On 30 measured exchange enthalpies (nearly all the mean, per ligand, of replacing all of a centre's halides, methyls or hydrides with HF or water), ωB97M-V is off by a mean of 5 kJ/mol (11%), and passes the marks that were set beforehand."], "members": [{"member": "Rh(allyl)3 (X = allyl, allyl)", "ωB97M-V": 8.6, "PBE0-D3(BJ)": 8.6, "r²SCAN-D4": 18.5, "ωB97M(2)": 33.8, "CCSD(T)": 22.3}, {"member": "RhF3 (X = F)", "note": "The DFT code warned of RhF3 in CCSD(T) (reference not lowest), so that method's value is less sure. CCSD(T) is unsure for RhHF2, whose T1 diagnostic is 0.050. The DFT code warned of RhHF2 in CCSD(T) (reference not lowest), so that method's value is less sure.", "ωB97M-V": -94.2, "PBE0-D3(BJ)": -91.3, "r²SCAN-D4": -66.3, "ωB97M(2)": -85.7, "CCSD(T)": -103.5}, {"member": "RhCl3 (X = Cl)", "note": "The methods disagree on the spin of RhCl3: the triplet is lower in PBE0-D3(BJ) and r²SCAN-D4. Every value is for the singlet. In ωB97M-V the singlet of RhHCl2 is only 7 kJ/mol higher, which is too little to be sure of its spin. CCSD(T) is unsure for RhHCl2, whose T1 diagnostic is 0.041. The DFT code warned of RhHCl2 in CCSD(T) (reference not lowest), so that method's value is less sure.", "ωB97M-V": -30.7, "PBE0-D3(BJ)": -32.7, "r²SCAN-D4": -22.3, "ωB97M(2)": -15.4, "CCSD(T)": -32.1}, {"member": "RhBr3 (X = Br)", "note": "The methods disagree on the spin of RhBr3: the triplet is lower in PBE0-D3(BJ) and r²SCAN-D4. Every value is for the singlet. The methods disagree on the spin of RhBr3: the quintet is lower in r²SCAN-D4. Every value is for the singlet. The methods disagree on the spin of RhHBr2: the triplet is lower in PBE0-D3(BJ) and r²SCAN-D4. Every value is for the singlet.", "ωB97M-V": 5.6, "PBE0-D3(BJ)": 17.3, "r²SCAN-D4": 32.1, "ωB97M(2)": 23.3, "CCSD(T)": 10.3}, {"member": "RhI3 (X = I)", "note": "The methods disagree on the spin of RhHI2: the triplet is lower in r²SCAN-D4. Every value is for the singlet.", "ωB97M-V": 38.6, "PBE0-D3(BJ)": 51.3, "r²SCAN-D4": 63.4, "ωB97M(2)": 63.5, "CCSD(T)": 49.0}, {"member": "Rh(OAc)3 (X = OAc, acetato)", "ωB97M-V": 15.0, "PBE0-D3(BJ)": 11.2, "r²SCAN-D4": 39.2, "ωB97M(2)": 30.8, "CCSD(T)": 18.0}, {"member": "Rh(acac)3 (X = acac, acetylacetonato)", "ωB97M-V": 58.9, "PBE0-D3(BJ)": 49.3, "r²SCAN-D4": 78.8, "ωB97M(2)": 76.1}, {"member": "Rh(tfac)3 (X = tfac, trifluoroacetylacetonato)", "ωB97M-V": 65.8, "PBE0-D3(BJ)": 57.1, "r²SCAN-D4": 88.5, "ωB97M(2)": 83.3}, {"member": "Rh(hfac)3 (X = hfac, hexafluoroacetylacetonato)", "ωB97M-V": 61.7, "PBE0-D3(BJ)": 54.4, "r²SCAN-D4": 87.4, "ωB97M(2)": 80.1}, {"member": "Rh(thd)3 (X = thd, 2,2,6,6-tetramethyl-3,5-heptanedionato)", "ωB97M-V": 77.8, "PBE0-D3(BJ)": 66.7, "r²SCAN-D4": 92.9, "ωB97M(2)": 93.6}, {"member": "Rh(acnac)3 (X = acnac, 4-methylamino-3-penten-2-onato)", "ωB97M-V": 64.4, "PBE0-D3(BJ)": 50.2, "r²SCAN-D4": 74.3, "ωB97M(2)": 84.2}, {"member": "Rh(Me-amd)3 (X = Me-amd, N,N'-dimethylacetamidinato)", "ωB97M-V": 31.6, "PBE0-D3(BJ)": 33.1, "r²SCAN-D4": 48.3, "ωB97M(2)": 50.6}, {"member": "Rh(iPr-amd)3 (X = iPr-amd, N,N'-diisopropylacetamidinato)", "ωB97M-V": 67.4, "PBE0-D3(BJ)": 52.6, "r²SCAN-D4": 66.1, "ωB97M(2)": 79.8}, {"member": "Rh(dmap)3 (X = dmap, 1-dimethylamino-2-propoxo)", "ωB97M-V": -16.0, "PBE0-D3(BJ)": -31.7, "r²SCAN-D4": -8.4, "ωB97M(2)": -5.4}], "agreement": {"margin": 4.0, "all methods": {"on_each_member's_sign": {"agree": 14, "disagree": 0}, "on_each_pair's_order": {"agree": 74, "disagree": 7, "too_close_to_tell": 10}}, "PBE0-D3(BJ) against ωB97M-V": {"on_each_member's_sign": {"agree": 14, "disagree": 0}, "on_each_pair's_order": {"agree": 74, "disagree": 1, "too_close_to_tell": 16}, "mean_difference": -4.17, "mean_absolute_difference_as_percent_of_the_mean_size": 18.2, "mean_absolute_difference_in_changes_between_members_as_percent_of_their_mean_size": 20.0}, "r²SCAN-D4 against ωB97M-V": {"on_each_member's_sign": {"agree": 14, "disagree": 0}, "on_each_pair's_order": {"agree": 80, "disagree": 3, "too_close_to_tell": 8}, "mean_difference": 17.0, "mean_absolute_difference_as_percent_of_the_mean_size": 37.8, "mean_absolute_difference_in_changes_between_members_as_percent_of_their_mean_size": 19.4}, "ωB97M(2) against ωB97M-V": {"on_each_member's_sign": {"agree": 14, "disagree": 0}, "on_each_pair's_order": {"agree": 81, "disagree": 0, "too_close_to_tell": 10}, "mean_difference": 17.0, "mean_absolute_difference_as_percent_of_the_mean_size": 37.4, "mean_absolute_difference_in_changes_between_members_as_percent_of_their_mean_size": 10.0}, "CCSD(T) against ωB97M-V": {"on_each_member's_sign": {"agree": 6, "disagree": 0}, "on_each_pair's_order": {"agree": 13, "disagree": 1, "too_close_to_tell": 1}, "mean_difference": 3.52, "mean_absolute_difference_as_percent_of_the_mean_size": 22.1, "mean_absolute_difference_in_changes_between_members_as_percent_of_their_mean_size": 18.9}}}, {"quantity": "the saddle point's enthalpy over the separate reactants at 298 K, in kJ/mol", "methods_and_checks": ["Single points, in Gaussian bases, on PBE0-D3(BJ) structures, with shared vibrational and spin–orbit terms. CCSD(T) is in a triple-zeta basis, with MP2's correction to quadruple zeta. A member may never have been made. The check that follows covers only the members that are marked as within it. A check on 9 measured activation energies (of β-hydride elimination from alkyls of B, Al and Ga, and of the decay of SiH4, Si2H6 and GeH4) missed its marks, as only 5 gave a saddle in PBE0. With ωB97M-V added for such saddles, 9 of the same cases give one, and ωB97M-V is off by a mean of 10 kJ/mol (6.3%), and most on Si2H6, whose saddle lies under its products. Its changes between like molecules are 83% off, and too few are clear for a verdict. Any complex of the two reactants isn't calculated here. Where a Lewis acid meets a base such as NH3 or H2O, the barrier from their complex can be higher by 100 kJ/mol or more."], "members": [{"member": "Rh(allyl)3 (X = allyl, allyl)", "note": "Oxidative addition followed by reductive elimination, a common path on a centre with d electrons to spare, wasn't searched.", "ωB97M-V": 100.6, "PBE0-D3(BJ)": 89.2, "r²SCAN-D4": 94.4, "ωB97M(2)": 112.6, "CCSD(T)": 105.0}, {"member": "RhF3 (X = F)", "note": "Oxidative addition followed by reductive elimination, a common path on a centre with d electrons to spare, wasn't searched. The DFT code warned of RhF3 in CCSD(T) (reference not lowest), so that method's value is less sure. Its own record has more doubts.", "ωB97M-V": 26.5, "PBE0-D3(BJ)": 16.7, "r²SCAN-D4": 20.4, "ωB97M(2)": 31.5, "CCSD(T)": 29.7}, {"member": "Rh(OAc)3 (X = OAc, acetato)", "note": "Oxidative addition followed by reductive elimination, a common path on a centre with d electrons to spare, wasn't searched.", "ωB97M-V": 70.9, "PBE0-D3(BJ)": 68.9, "r²SCAN-D4": 69.4, "ωB97M(2)": 76.0, "CCSD(T)": 75.9}, {"member": "Rh(acac)3 (X = acac, acetylacetonato)", "note": "Oxidative addition followed by reductive elimination, a common path on a centre with d electrons to spare, wasn't searched.", "ωB97M-V": 157.9, "PBE0-D3(BJ)": 158.5, "r²SCAN-D4": 160.8, "ωB97M(2)": 166.5}, {"member": "Rh(tfac)3 (X = tfac, trifluoroacetylacetonato)", "note": "Oxidative addition followed by reductive elimination, a common path on a centre with d electrons to spare, wasn't searched.", "ωB97M-V": 148.1, "PBE0-D3(BJ)": 150.0, "r²SCAN-D4": 152.0, "ωB97M(2)": 157.5}, {"member": "Rh(hfac)3 (X = hfac, hexafluoroacetylacetonato)", "note": "Oxidative addition followed by reductive elimination, a common path on a centre with d electrons to spare, wasn't searched.", "ωB97M-V": 149.4, "PBE0-D3(BJ)": 153.8, "r²SCAN-D4": 153.7, "ωB97M(2)": 158.5}, {"member": "Rh(thd)3 (X = thd, 2,2,6,6-tetramethyl-3,5-heptanedionato)", "note": "Oxidative addition followed by reductive elimination, a common path on a centre with d electrons to spare, wasn't searched.", "ωB97M-V": 154.8, "PBE0-D3(BJ)": 157.6, "r²SCAN-D4": 159.4, "ωB97M(2)": 165.2}, {"member": "Rh(acnac)3 (X = acnac, 4-methylamino-3-penten-2-onato)", "note": "Oxidative addition followed by reductive elimination, a common path on a centre with d electrons to spare, wasn't searched.", "ωB97M-V": 178.5, "PBE0-D3(BJ)": 177.3, "r²SCAN-D4": 178.0, "ωB97M(2)": 191.6}, {"member": "Rh(Me-amd)3 (X = Me-amd, N,N'-dimethylacetamidinato)", "note": "Oxidative addition followed by reductive elimination, a common path on a centre with d electrons to spare, wasn't searched.", "ωB97M-V": 85.3, "PBE0-D3(BJ)": 87.9, "r²SCAN-D4": 84.9, "ωB97M(2)": 93.3}, {"member": "Rh(iPr-amd)3 (X = iPr-amd, N,N'-diisopropylacetamidinato)", "note": "Oxidative addition followed by reductive elimination, a common path on a centre with d electrons to spare, wasn't searched.", "ωB97M-V": 121.7, "PBE0-D3(BJ)": 122.4, "r²SCAN-D4": 120.2, "ωB97M(2)": 130.0}, {"member": "Rh(dmap)3 (X = dmap, 1-dimethylamino-2-propoxo)", "note": "Oxidative addition followed by reductive elimination, a common path on a centre with d electrons to spare, wasn't searched.", "ωB97M-V": 77.2, "PBE0-D3(BJ)": 59.1, "r²SCAN-D4": 62.2, "ωB97M(2)": 80.2}], "agreement": {"margin": 4.0, "all methods": {"on_each_member's_sign": {"agree": 11, "disagree": 0}, "on_each_pair's_order": {"agree": 50, "disagree": 1, "too_close_to_tell": 4}}, "PBE0-D3(BJ) against ωB97M-V": {"on_each_member's_sign": {"agree": 11, "disagree": 0}, "on_each_pair's_order": {"agree": 50, "disagree": 1, "too_close_to_tell": 4}, "mean_difference": -2.68, "mean_absolute_difference_as_percent_of_the_mean_size": 4.4, "mean_absolute_difference_in_changes_between_members_as_percent_of_their_mean_size": 14.3}, "r²SCAN-D4 against ωB97M-V": {"on_each_member's_sign": {"agree": 11, "disagree": 0}, "on_each_pair's_order": {"agree": 52, "disagree": 1, "too_close_to_tell": 2}, "mean_difference": -1.41, "mean_absolute_difference_as_percent_of_the_mean_size": 3.7, "mean_absolute_difference_in_changes_between_members_as_percent_of_their_mean_size": 11.9}, "ωB97M(2) against ωB97M-V": {"on_each_member's_sign": {"agree": 11, "disagree": 0}, "on_each_pair's_order": {"agree": 53, "disagree": 0, "too_close_to_tell": 2}, "mean_difference": 8.36, "mean_absolute_difference_as_percent_of_the_mean_size": 7.2, "mean_absolute_difference_in_changes_between_members_as_percent_of_their_mean_size": 6.5}, "CCSD(T) against ωB97M-V": {"on_each_member's_sign": {"agree": 3, "disagree": 0}, "on_each_pair's_order": {"agree": 3, "disagree": 0}, "mean_difference": 4.2, "mean_absolute_difference_as_percent_of_the_mean_size": 6.4, "mean_absolute_difference_in_changes_between_members_as_percent_of_their_mean_size": 2.4}}}]}